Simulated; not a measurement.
{"formula": "SrCo4As12", "space_group": "Im-3", "property": "plasma frequency and Fermi velocity", "method": {"name": "r²SCAN", "program": "The DFT code and BoltzTraP2 26.3.1", "known_error": "In our tests on 28 metals, its plasma frequencies missed the measured ones by 13% in the median and were mostly too high, most of all in the magnets Fe and FeSn, at 1.7 and 2.6 times the measured."}, "notes": ["BoltzTraP2 interpolated the bands from 273 irreducible k-points. The sums over the Fermi surface are at 300 K, without spin–orbit coupling. The plasma frequency is Drude's, unscreened. All electrons are taken to have one mean free path λ, which isn't calculated. Correlations that make electrons heavier are left out.", "These are the figures of the magnetic order that is given, and can change much with that order.", "The remaining notes are on the crystal's structure and ground state.", "r²SCAN puts the magnetic metals Cr, Fe and Co too low in energy beside many of their compounds, so one that has been made can seem unstable, most of all where that element is among its competing phases.", "r²SCAN can give a metal moments that are too large, or that the real one lacks, and can choose the wrong order."], "values": {"plasma_frequency_eV": 2.42, "rms_fermi_velocity_1e5_m_per_s": 3.32, "resistivity_times_mean_free_path_1e-16_ohm_m2": 29.8, "spin_polarisation_of_current_percent": 100}, "structure": {"cell": {"a": 8.336}, "sites": [["Sr", "2a", 0, 0, 0], ["Co", "8c", 0.25, 0.25, 0.25], ["As", "24g", 0, 0.1537, 0.347]], "relaxed_in": "r²SCAN", "starting_structure": "a calculated one from the Alexandria database"}, "ground_state": {"method": "r²SCAN", "program": "dft", "energy_above_hull_meV_per_atom": 51, "magnetic_order": "ferromagnetic"}, "notes_on_the_results": {"notes": ["The mean plasma frequency is 2.42 eV for the majority spin and 0.01 eV for the minority spin, which add in squares. In these sums the two spins have 0.35 and 0.00 states per eV and atom. With one relaxation time, the current's spin polarisation is 100%, in favour of the majority spin."]}, "run_times": {"this_property": ["r²SCAN single point with band energies, 7 runs (17 atoms, 8×8×8 k-mesh, spin-polarised): from 25 s (bands at 23 k-points) to 1.9 min (bands at 320 k-points) on 16 vCPUs, summing to 6.7 min.", "BoltzTraP2, band interpolation and Boltzmann transport, 4 runs (17 atoms, 12 bands): from 5 s (23 irreducible k-points) to 6 s (45 irreducible k-points) on 4 vCPUs (AMD EPYC), summing to 21 s.", "Together these used 1.8 vCPU-hours."]}}